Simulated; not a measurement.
{"formula": "As2O3", "space_group": "P2_1/c", "property": "an insulator's quasiparticle gap, as photoemission measures it", "method": {"name": "G₀W₀, starting from the crystal as relaxed in r²SCAN+rVV10", "program": "dft", "settings": {"start": "HSE06"}, "as_run": ["G₀W₀ from HSE06, by the DFT code, on the structure that r²SCAN+rVV10 relaxed in the DFT code, with the screening's full dependence on frequency and without spin–orbit coupling or phonons."], "by_quantity": ["band gap, least direct gap: G₀W₀ from HSE06"], "in_general": "One step of many-body perturbation theory corrects a starting functional's band edges for screened exchange and correlation. Excitons, phonons and spin–orbit coupling, which usually lower absorption edges, are left out. Started from r²SCAN it averaged 0.1 eV above 24 simple solids' measured gaps, and started from HSE06 0.3, scattering by 0.2. From r²SCAN, shallow filled d levels left gaps too narrow, by 1.4 eV in CuCl and 0.5 in ZnO, probably partly because our basis is incomplete. The DFT code calculates the quasiparticle levels. Our own scripts extrapolate them in plane waves and k-points, interpolate the corrections onto the crystal's denser bands, and for heavy atoms may estimate spin–orbit coupling from its effect in r²SCAN."}, "notes": ["G₀W₀ from HSE06, by the DFT code, on the structure that r²SCAN+rVV10 relaxed in the DFT code, with the screening's full dependence on frequency and without spin–orbit coupling or phonons."], "caution": "Some of these results are doubtful; see the notes after them.", "structure": {"cell": {"a": 4.525, "b": 12.846, "c": 6.68, "beta": 127.92}, "sites": [["As", "4e", 0.1551, 0.1481, 0.1493], ["As", "4e", 0.2852, 0.099, 0.7412], ["O", "4e", -0.0005, 0.5998, 0.6564], ["O", "4e", 0.1408, 0.2177, 0.5678], ["O", "4e", 0.313, 0.6399, 0.4491]], "relaxed_in": "r²SCAN+rVV10", "starting_structure": "a measured one from the Crystallography Open Database"}, "values": {"band_gap_by_G₀W₀_from_HSE06_in_eV": 6.35, "least_direct_gap_by_G₀W₀_from_HSE06_in_eV": 6.52, "excess_of_the_least_direct_gap_over_the_band_gap_by_G₀W₀_from_HSE06_in_eV": 0.17}, "notes_on_the_results": {"notes": ["Band gap by G₀W₀: 6.35 eV, indirect, from a point near k = (0.09, 0.06, 0.02) to a point near k = (0.38, 0, −0.63). The least direct gap is 6.52 eV, at a point near k = (0.36, 0, −0.64). Here k is in the reciprocal axes of the conventional cell.", "In HSE06, G₀W₀'s two edge states lie 5.04 eV apart. With bare exact exchange in place of HSE06's exchange and correlation they would lie 11.9 eV apart, so screening takes back 5.5 eV. The quasiparticles' weights Z are 0.81 at the top and 0.84 at the bottom.", "Convergence: 18 k-points, with the screening and the empty bands cut off at 100 eV, give an unconverged 6.02 eV. Extrapolating the mesh, from 10 and 18 points, changes that by −0.02 eV. Extrapolating the basis, by runs with harder PAW files and cutoffs of up to 260 eV on a coarser mesh, from r²SCAN, and by a remainder that is fitted to higher cutoffs in small cells, changes it by +0.35 eV. An edge lies between the mesh's points, where the correction is interpolated. The numerical error is about ±0.08 eV, mostly from the basis.", "Spin–orbit coupling changes r²SCAN's gap by under 0.02 eV."], "on_the_method": {"caveats": ["An edge lies between the mesh's points, where the correction is interpolated. The numerical error is about ±0.08 eV, mostly from the basis."], "uncertainty_of_the_calculation": {"band gap": "0.08 eV"}}}, "run_times": {"this_calculation": ["G₀W₀@HSE06 quasiparticle energies with their ground state, 2 runs (20 atoms, 792 bands, 100 eV screening cutoff): 6.4 min (10 k-points) and 13 min (18 k-points) on 16 vCPUs (AMD EPYC).", "G₀W₀@r²SCAN quasiparticle energies with their ground state, 2 runs (20 atoms, 4 k-points): 96 s (792 bands, 100 eV screening cutoff) and 3.1 min (844 bands, 105 eV screening cutoff) on 4 vCPUs (AMD EPYC).", "G₀W₀@r²SCAN quasiparticle energies with their ground state (20 atoms, 4 k-points, 1,570 bands, 165 eV screening cutoff): 2.7 min on 16 vCPUs (AMD EPYC).", "G₀W₀@r²SCAN quasiparticle energies with their ground state (20 atoms, 4 k-points, 3,012 bands, 260 eV screening cutoff): 9.5 min on 60 vCPUs (AMD EPYC).", "r²SCAN+rVV10 single point with band energies (20 atoms, 30 k-points, bands at 13 k-points): 10 s on 16 vCPUs (AMD EPYC).", "r²SCAN single point (20 atoms, 30 k-points): 12 s on 4 vCPUs (AMD EPYC).", "r²SCAN single point (20 atoms, 120 k-points): 17 s on 16 vCPUs (Intel Xeon).", "r²SCAN single point with band energies, 3 runs (20 atoms, 30 k-points): from 7 s (bands at 45 k-points) to 26 s (bands at 83 k-points) on 16 vCPUs (AMD EPYC), summing to 41 s.", "r²SCAN single point with band energies (20 atoms, 30 k-points, bands at 5 k-points): 13 s on 4 vCPUs (AMD EPYC).", "r²SCAN+SOC single point with band energies (20 atoms, 30 k-points, with a search for the band edges over many further k-points): 8.2 min on 16 vCPUs (AMD EPYC).", "Together these used 18 vCPU-hours."]}}